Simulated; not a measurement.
{"formula": "Hf4ZnC2Bi", "space_group": "P-6m2", "property": "plasma frequency and Fermi velocity", "method": {"name": "r²SCAN", "program": "The DFT code and BoltzTraP2 26.3.1", "known_error": "In our tests on 28 metals, its plasma frequencies missed the measured ones by 13% in the median and were mostly too high, most of all in the magnets Fe and FeSn, at 1.7 and 2.6 times the measured."}, "notes": ["BoltzTraP2 interpolated the bands from 132 irreducible k-points. The sums over the Fermi surface are at 300 K, without spin–orbit coupling. The plasma frequency is Drude's, unscreened. All electrons are taken to have one mean free path λ, which isn't calculated. Correlations that make electrons heavier are left out."], "values": {"plasma_frequency_eV": 4.29, "rms_fermi_velocity_1e5_m_per_s": 5.15, "resistivity_times_mean_free_path_1e-16_ohm_m2": 15.8, "lowest_plasma_frequency_eV": 2.13, "highest_plasma_frequency_eV": 5.04, "resistivity_times_mean_free_path_along_best_axis_1e-16_ohm_m2": 12.1, "resistivity_times_mean_free_path_along_worst_axis_1e-16_ohm_m2": 40.6}, "structure": {"cell": {"a": 3.342, "c": 14.214}, "sites": [["Hf", "2g", 0, 0, 0.3283], ["Hf", "2h", "1/3", "2/3", 0.1571], ["Zn", "1a", 0, 0, 0], ["C", "2i", "2/3", "1/3", 0.2442], ["Bi", "1d", "1/3", "2/3", 0.5]], "relaxed_in": "r²SCAN", "starting_structure": "a calculated one from the Open Quantum Materials Database"}, "ground_state": {"method": "r²SCAN", "program": "dft", "energy_above_hull_meV_per_atom": 74, "magnetic_order": "none"}, "notes_on_the_results": {"notes": ["The plasma frequency is 5.04 eV in the ab plane and 2.13 along c, with a root mean square of 4.29. On their own k-mesh, these sums have 0.46 states per eV and atom at the Fermi level.", "The resistivity times λ is 12.1 × 10⁻¹⁶ Ω m² in the ab plane and 40.6 along c, with a harmonic mean of 15.8."]}, "run_times": {"this_property": ["r²SCAN single point with band energies, 2 runs (8 atoms, 432 k-points): 29 s (bands at 72 k-points) and 31 s (bands at 132 k-points) on 4 vCPUs (AMD EPYC).", "r²SCAN single point with band energies (8 atoms, 432 k-points, bands at 320 k-points): 23 s on 16 vCPUs (AMD EPYC).", "BoltzTraP2, band interpolation and Boltzmann transport, 2 runs (8 atoms, 6 bands): 5 s (72 irreducible k-points) and 5 s (132 irreducible k-points) on 4 vCPUs (AMD EPYC).", "Together these used 11 vCPU-minutes."]}}